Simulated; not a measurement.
{"material": "amorphous Al₀.₇Ta₀.₃O₁.₅₄N₀.₁₇ on 4H-SiC", "family": "amorphous insulators on GaN and silicon carbide", "design": {"channel": "4H-SiC", "host": "Al", "guest": "Ta", "share": 0.3, "nitrogen": 0.1}, "what": "one periodic stack of amorphous Al₀.₇Ta₀.₃O₁.₅₄N₀.₁₇ and 4H-SiC(0001), with two interfaces", "formula": "Al28Ta12C120H24N8O72Si120", "method": "Quenched from the melt with the learned potential PET-MAD, and partly relaxed in r²SCAN with the channel's inner planes held. The barriers use this stack's line-up, HSE06 edges for the channel, and dielectric-dependent PBE0 edges for the vibrating glass. The channel is two mirrored halves, whose backs are capped with hydrogen and face each other across a gap.", "check_against_measurements": {"summary": "Barriers for holes were compared with 18 photoemission values from three groups, mostly of simple oxides on GaN. A change of insulator within one group's values was 0.63 eV off, against 1.03 eV for predicting no change, but among the metal oxides alone it was hardly better than predicting no change. Barriers for electrons failed the same check (1.6 eV off, no better than no change), and oxynitrides, the interface's own dipole and the other properties are unchecked.", "properties": {"barrier for holes": {"bar": "missed, with an error in a change of 0.63 eV, where 0.5 was allowed and predicting no change gives 1.03", "least_change_taken_as_resolved": "0.65 eV"}}, "failed": {"barrier for electrons": "an error in a change of 1.63 eV, against a bar of 0.50 and 1.60 for predicting no change"}}, "known_limit": "Against 12 measured cases on GaN and SiC, ten of this method's conduction edges were within about 0.8 eV, as often high as low. MgO's was about 3 eV too low, and that of an oxide of Al and Ti 1.5 eV too high. So a change in the barrier for electrons between insulators was no better than predicting none.", "caveats": ["By our own rule, a cell is partly crystallised if its cations' strongest Bragg peak is over half a perfect crystal's. Glassy ones have 0.15 to 0.4 of it, and some lie between.", "The hybrid's gaps of these glasses can miss those of real films by about 2 eV either way. Silica's is 9.9 eV against a measured 8.9 (Afanas'ev and Stesmans, 2000), and MgO's barriers on GaN are 2.3 eV for holes and 0.1 for electrons, against a measured 1.2 and 2.8 (Supardan and colleagues, 2019)."], "against_photoemission": "This very pair wasn't compared. In the check's Al₂O₃ on 4H-SiC, the insulator's conduction edge over the channel's valence edge is 0.82 eV below one group's measured value, and the barrier for holes is 0.71 eV above one group's measured value. Nitrogen moves the valence edge, and this design may miss by another amount.", "quench_ps": 13.8, "partly_crystallised": false, "strongest_bragg_peak_of_the_cations": 0.345, "barriers_ev": {"electrons": 0.239, "holes": 2.698}, "r2scan_gap_at_one_k_point_ev": 2.201, "largest_force_left_ev_angstrom": 0.504, "structure_from_learned_potential": {"lattice_angstrom": [[9.228, 5.328, 0.0], [-9.228, 5.328, 0.0], [0.0, 0.0, 45.214]], "sites_fractional": [["Si", 0.0029, 0.5035, 0.6063], ["Si", 0.1686, 0.8378, 0.6067], ["Si", 0.9977, 0.005, 0.607], ["Si", 0.1656, 0.3313, 0.605], ["Si", 0.3321, 0.6657, 0.605], ["Si", 0.3339, 0.1718, 0.6064], ["Si", 0.4985, 0.4974, 0.6056], ["Si", 0.6607, 0.8323, 0.6063], ["Si", 0.4978, 0.0003, 0.6062], ["Si", 0.6725, 0.3374, 0.6071], ["Si", 0.8357, 0.6659, 0.6079], ["Si", 0.8273, 0.1639, 0.605], ["C", 0.1677, 0.6696, 0.5924], ["C", 0.3339, 0.004, 0.5929], ["C", 0.1664, 0.1668, 0.5916], ["C", 0.3322, 0.499, 0.5915], ["C", 0.4969, 0.8335, 0.5917], ["C", 0.5029, 0.3345, 0.5926], ["C", 0.6665, 0.6672, 0.5937], ["C", 0.8286, 0.9976, 0.592], ["C", 0.6633, 0.1666, 0.5922], ["C", 0.8369, 0.5021, 0.5918], ["C", 0.0003, 0.8368, 0.5939], ["C", 0.9981, 0.3327, 0.5928], ["Si", 0.1665, 0.6673, 0.5505], ["Si", 0.3335, 0.0009, 0.5507], ["Si", 0.1666, 0.1664, 0.5503], ["Si", 0.3331, 0.4997, 0.5501], ["Si", 0.4996, 0.8335, 0.5502], ["Si", 0.5007, 0.3335, 0.5507], ["Si", 0.6669, 0.6668, 0.551], ["Si", 0.8322, 0.999, 0.5504], ["Si", 0.6658, 0.1667, 0.5505], ["Si", 0.834, 0.5004, 0.5506], ["Si", 1.0, 0.8339, 0.5513], ["Si", 0.9994, 0.3332, 0.5506], ["C", 0.1667, 0.5, 0.5366], ["C", 0.3333, 0.8333, 0.5366], ["C", 0.1667, 1.0, 0.5366], ["C", 0.3333, 0.3333, 0.5366], ["C", 0.5, 0.6667, 0.5366], ["C", 0.5, 0.1667, 0.5366], ["C", 0.6667, 0.5, 0.5366], ["C", 0.8333, 0.8333, 0.5366], ["C", 0.6667, 1.0, 0.5366], ["C", 0.8333, 0.3333, 0.5366], ["C", 0.0, 0.6667, 0.5366], ["C", 0.0, 0.1667, 0.5366], ["Si", 0.1667, 0.5, 0.4947], ["Si", 0.3333, 0.8333, 0.4947], ["Si", 0.1667, 1.0, 0.4947], ["Si", 0.3333, 0.3333, 0.4947], ["Si", 0.5, 0.6667, 0.4947], ["Si", 0.5, 0.1667, 0.4947], ["Si", 0.6667, 0.5, 0.4947], ["Si", 0.8333, 0.8333, 0.4947], ["Si", 0.6667, 1.0, 0.4947], ["Si", 0.8333, 0.3333, 0.4947], ["Si", 0.0, 0.6667, 0.4947], ["Si", 0.0, 0.1667, 0.4947], ["C", 0.1667, 0.6667, 0.4808], ["C", 0.3333, 0.0, 0.4808], ["C", 0.1667, 0.1667, 0.4808], ["C", 0.3333, 0.5, 0.4808], ["C", 0.5, 0.8333, 0.4808], ["C", 0.5, 0.3333, 0.4808], ["C", 0.6667, 0.6667, 0.4808], ["C", 0.8333, 0.0, 0.4808], ["C", 0.6667, 0.1667, 0.4808], ["C", 0.8333, 0.5, 0.4808], ["C", 0.0, 0.8333, 0.4808], ["C", 0.0, 0.3333, 0.4808], ["Si", 0.1667, 0.6667, 0.439], ["Si", 0.3333, 0.0, 0.439], ["Si", 0.1667, 0.1667, 0.439], ["Si", 0.3333, 0.5, 0.439], ["Si", 0.5, 0.8333, 0.439], ["Si", 0.5, 0.3333, 0.439], ["Si", 0.6667, 0.6667, 0.439], ["Si", 0.8333, 0.0, 0.439], ["Si", 0.6667, 0.1667, 0.439], ["Si", 0.8333, 0.5, 0.439], ["Si", 0.0, 0.8333, 0.439], ["Si", 0.0, 0.3333, 0.439], ["C", 1.0, 0.5, 0.4252], ["C", 0.1667, 0.8333, 0.4252], ["C", 0.0, 0.0, 0.4252], ["C", 0.1667, 0.3333, 0.4252], ["C", 0.3333, 0.6667, 0.4252], ["C", 0.3333, 0.1667, 0.4252], ["C", 0.5, 0.5, 0.4252], ["C", 0.6667, 0.8333, 0.4252], ["C", 0.5, 1.0, 0.4252], ["C", 0.6667, 0.3333, 0.4252], ["C", 0.8333, 0.6667, 0.4252], ["C", 0.8333, 0.1667, 0.4252], ["Si", 1.0, 0.5, 0.3833], ["Si", 0.1667, 0.8333, 0.3833], ["Si", 0.0, 0.0, 0.3833], ["Si", 0.1667, 0.3333, 0.3833], ["Si", 0.3333, 0.6667, 0.3833], ["Si", 0.3333, 0.1667, 0.3833], ["Si", 0.5, 0.5, 0.3833], ["Si", 0.6667, 0.8333, 0.3833], ["Si", 0.5, 1.0, 0.3833], ["Si", 0.6667, 0.3333, 0.3833], ["Si", 0.8333, 0.6667, 0.3833], ["Si", 0.8333, 0.1667, 0.3833], ["C", 0.1667, 0.6667, 0.3694], ["C", 0.3333, 0.0, 0.3694], ["C", 0.1667, 0.1667, 0.3694], ["C", 0.3333, 0.5, 0.3694], ["C", 0.5, 0.8333, 0.3694], ["C", 0.5, 0.3333, 0.3694], ["C", 0.6667, 0.6667, 0.3694], ["C", 0.8333, 0.0, 0.3694], ["C", 0.6667, 0.1667, 0.3694], ["C", 0.8333, 0.5, 0.3694], ["C", 0.0, 0.8333, 0.3694], ["C", 0.0, 0.3333, 0.3694], ["H", 0.1667, 0.6667, 0.3457], ["H", 0.3333, 0.0, 0.3457], ["H", 0.1667, 0.1667, 0.3457], ["H", 0.3333, 0.5, 0.3457], ["H", 0.5, 0.8333, 0.3457], ["H", 0.5, 0.3333, 0.3457], ["H", 0.6667, 0.6667, 0.3457], ["H", 0.8333, 0.0, 0.3457], ["H", 0.6667, 0.1667, 0.3457], ["H", 0.8333, 0.5, 0.3457], ["H", 0.0, 0.8333, 0.3457], ["H", 0.0, 0.3333, 0.3457], ["Si", 0.0027, 0.5059, 0.9998], ["Si", 0.1706, 0.8457, 0.9971], ["Si", 0.9977, 0.0063, 0.9997], ["Si", 0.1667, 0.3422, 0.9999], ["Si", 0.3407, 0.6759, 0.9981], ["Si", 0.3356, 0.1748, 0.001], ["Si", 0.502, 0.506, 1.0], ["Si", 0.6681, 0.8413, 0.9986], ["Si", 0.4984, 0.0026, 0.0002], ["Si", 0.6702, 0.3364, 0.999], ["Si", 0.8347, 0.6681, 0.9983], ["Si", 0.8315, 0.1718, 0.0007], ["C", 0.1699, 0.6749, 0.0117], ["C", 0.3337, 0.0066, 0.014], ["C", 0.1669, 0.1733, 0.0134], ["C", 0.3341, 0.5058, 0.0139], ["C", 0.503, 0.8386, 0.0143], ["C", 0.504, 0.339, 0.0138], ["C", 0.6698, 0.6735, 0.0124], ["C", 0.8327, 0.0053, 0.0141], ["C", 0.6657, 0.1699, 0.0144], ["C", 0.8353, 0.5033, 0.0137], ["C", 0.0006, 0.8384, 0.0122], ["C", 0.0003, 0.3384, 0.0137], ["Si", 0.1675, 0.6687, 0.0545], ["Si", 0.3332, 0.0008, 0.0555], ["Si", 0.1667, 0.1678, 0.0555], ["Si", 0.3334, 0.5013, 0.0554], ["Si", 0.5007, 0.834, 0.0554], ["Si", 0.501, 0.3341, 0.0555], ["Si", 0.6674, 0.6682, 0.0548], ["Si", 0.8326, 0.0004, 0.0556], ["Si", 0.6663, 0.167, 0.0557], ["Si", 0.8335, 0.5004, 0.0553], ["Si", 0.0002, 0.834, 0.0547], ["Si", 0.0002, 0.3343, 0.0557], ["C", 0.1667, 0.5, 0.0695], ["C", 0.3333, 0.8333, 0.0695], ["C", 0.1667, 1.0, 0.0695], ["C", 0.3333, 0.3333, 0.0695], ["C", 0.5, 0.6667, 0.0695], ["C", 0.5, 0.1667, 0.0695], ["C", 0.6667, 0.5, 0.0695], ["C", 0.8333, 0.8333, 0.0695], ["C", 0.6667, 1.0, 0.0695], ["C", 0.8333, 0.3333, 0.0695], ["C", 0.0, 0.6667, 0.0695], ["C", 0.0, 0.1667, 0.0695], ["Si", 0.1667, 0.5, 0.1114], ["Si", 0.3333, 0.8333, 0.1114], ["Si", 0.1667, 1.0, 0.1114], ["Si", 0.3333, 0.3333, 0.1114], ["Si", 0.5, 0.6667, 0.1114], ["Si", 0.5, 0.1667, 0.1114], ["Si", 0.6667, 0.5, 0.1114], ["Si", 0.8333, 0.8333, 0.1114], ["Si", 0.6667, 1.0, 0.1114], ["Si", 0.8333, 0.3333, 0.1114], ["Si", 0.0, 0.6667, 0.1114], ["Si", 0.0, 0.1667, 0.1114], ["C", 0.1667, 0.6667, 0.1253], ["C", 0.3333, 0.0, 0.1253], ["C", 0.1667, 0.1667, 0.1253], ["C", 0.3333, 0.5, 0.1253], ["C", 0.5, 0.8333, 0.1253], ["C", 0.5, 0.3333, 0.1253], ["C", 0.6667, 0.6667, 0.1253], ["C", 0.8333, 0.0, 0.1253], ["C", 0.6667, 0.1667, 0.1253], ["C", 0.8333, 0.5, 0.1253], ["C", 0.0, 0.8333, 0.1253], ["C", 0.0, 0.3333, 0.1253], ["Si", 0.1667, 0.6667, 0.1671], ["Si", 0.3333, 0.0, 0.1671], ["Si", 0.1667, 0.1667, 0.1671], ["Si", 0.3333, 0.5, 0.1671], ["Si", 0.5, 0.8333, 0.1671], ["Si", 0.5, 0.3333, 0.1671], ["Si", 0.6667, 0.6667, 0.1671], ["Si", 0.8333, 0.0, 0.1671], ["Si", 0.6667, 0.1667, 0.1671], ["Si", 0.8333, 0.5, 0.1671], ["Si", 0.0, 0.8333, 0.1671], ["Si", 0.0, 0.3333, 0.1671], ["C", 1.0, 0.5, 0.1809], ["C", 0.1667, 0.8333, 0.1809], ["C", 0.0, 0.0, 0.1809], ["C", 0.1667, 0.3333, 0.1809], ["C", 0.3333, 0.6667, 0.1809], ["C", 0.3333, 0.1667, 0.1809], ["C", 0.5, 0.5, 0.1809], ["C", 0.6667, 0.8333, 0.1809], ["C", 0.5, 1.0, 0.1809], ["C", 0.6667, 0.3333, 0.1809], ["C", 0.8333, 0.6667, 0.1809], ["C", 0.8333, 0.1667, 0.1809], ["Si", 1.0, 0.5, 0.2227], ["Si", 0.1667, 0.8333, 0.2227], ["Si", 0.0, 0.0, 0.2227], ["Si", 0.1667, 0.3333, 0.2227], ["Si", 0.3333, 0.6667, 0.2227], ["Si", 0.3333, 0.1667, 0.2227], ["Si", 0.5, 0.5, 0.2227], ["Si", 0.6667, 0.8333, 0.2227], ["Si", 0.5, 1.0, 0.2227], ["Si", 0.6667, 0.3333, 0.2227], ["Si", 0.8333, 0.6667, 0.2227], ["Si", 0.8333, 0.1667, 0.2227], ["C", 0.1667, 0.6667, 0.2367], ["C", 0.3333, 0.0, 0.2367], ["C", 0.1667, 0.1667, 0.2367], ["C", 0.3333, 0.5, 0.2367], ["C", 0.5, 0.8333, 0.2367], ["C", 0.5, 0.3333, 0.2367], ["C", 0.6667, 0.6667, 0.2367], ["C", 0.8333, 0.0, 0.2367], ["C", 0.6667, 0.1667, 0.2367], ["C", 0.8333, 0.5, 0.2367], ["C", 0.0, 0.8333, 0.2367], ["C", 0.0, 0.3333, 0.2367], ["H", 0.1667, 0.6667, 0.2604], ["H", 0.3333, 0.0, 0.2604], ["H", 0.1667, 0.1667, 0.2604], ["H", 0.3333, 0.5, 0.2604], ["H", 0.5, 0.8333, 0.2604], ["H", 0.5, 0.3333, 0.2604], ["H", 0.6667, 0.6667, 0.2604], ["H", 0.8333, 0.0, 0.2604], ["H", 0.6667, 0.1667, 0.2604], ["H", 0.8333, 0.5, 0.2604], ["H", 0.0, 0.8333, 0.2604], ["H", 0.0, 0.3333, 0.2604], ["Al", 0.6828, 0.2185, 0.7865], ["Ta", 0.0281, 0.3869, 0.7774], ["O", 0.4282, 0.6988, 0.7356], ["N", 0.7036, 0.8964, 0.7418], ["O", 0.4823, 0.4933, 0.6421], ["O", 0.1329, 0.5156, 0.9075], ["O", 0.4886, 0.4927, 0.9646], ["O", 0.2393, 0.3135, 0.7595], ["O", 0.1713, 0.3531, 0.9627], ["O", 0.3749, 0.9652, 0.8569], ["O", 0.3332, 0.1861, 0.9636], ["Al", 0.3403, 0.035, 0.9441], ["O", 0.9107, 0.7023, 0.7974], ["Ta", 0.5429, 0.3825, 0.8368], ["O", 0.9414, 0.1791, 0.7665], ["O", 0.6711, 0.8619, 0.9617], ["Ta", 0.8813, 0.5291, 0.8125], ["O", 0.8092, 0.1446, 0.6412], ["O", 0.6297, 0.8267, 0.6432], ["O", 0.2242, 0.028, 0.9095], ["O", 0.3796, 0.3307, 0.8157], ["O", 0.8382, 0.6498, 0.9627], ["Al", 0.3396, 0.978, 0.783], ["O", 0.4101, 0.2881, 0.7059], ["O", 0.9121, 0.9258, 0.9068], ["Al", 0.0183, 0.8954, 0.7899], ["O", 0.0499, 0.9863, 0.7511], ["Al", 0.276, 0.6589, 0.8903], ["Ta", 0.2416, 0.1204, 0.7249], ["O", 0.8644, 0.4036, 0.915], ["Ta", 0.884, 0.5649, 0.7371], ["Ta", 0.3145, 0.8821, 0.676], ["Al", 0.0477, 0.0463, 0.8505], ["O", 0.0142, 0.5143, 0.6432], ["O", 0.0586, 0.5276, 0.8085], ["Al", 0.3469, 0.5078, 0.7559], ["O", 0.2965, 0.536, 0.8573], ["O", 0.4561, 0.2433, 0.8685], ["Al", 0.5247, 0.9902, 0.8351], ["Ta", 0.859, 0.0295, 0.9334], ["N", 0.8569, 0.5006, 0.7001], ["N", 0.4919, 0.0036, 0.9623], ["O", 0.8056, 0.6936, 0.7377], ["O", 0.0904, 0.3031, 0.8128], ["O", 0.161, 0.6918, 0.866], ["O", 0.1887, 0.881, 0.807], ["Al", 0.2397, 0.6955, 0.7342], ["O", 0.0778, 0.6942, 0.7441], ["O", 0.9916, 0.033, 0.642], ["O", 0.6078, 0.6794, 0.6898], ["O", 0.1726, 0.2165, 0.8652], ["Ta", 0.4531, 0.6331, 0.8303], ["O", 0.1638, 0.3266, 0.6415], ["Al", 0.8266, 0.1911, 0.8524], ["O", 0.1926, 0.8501, 0.6427], ["Ta", 0.3216, 0.3165, 0.6726], ["Ta", 0.6322, 0.6917, 0.7295], ["O", 0.5001, 0.9913, 0.6432], ["O", 0.3798, 0.5814, 0.7939], ["O", 0.8708, 0.5366, 0.8533], ["Ta", 0.5499, 0.9347, 0.7359], ["O", 0.3246, 0.4967, 0.6832], ["O", 0.8637, 0.9317, 0.7916], ["O", 0.5243, 0.9417, 0.694], ["Al", 0.8443, 0.5013, 0.6605], ["O", 0.1874, 0.8802, 0.9615], ["O", 0.8971, 0.0705, 0.8462], ["O", 0.0275, 0.3532, 0.6848], ["O", 0.3413, 0.3548, 0.9119], ["N", 0.2283, 0.6969, 0.6928], ["N", 0.8546, 0.4013, 0.7691], ["O", 0.629, 0.118, 0.7523], ["O", 0.6853, 0.3299, 0.9628], ["O", 0.9829, 0.2119, 0.9181], ["O", 0.9997, 0.4974, 0.9628], ["O", 0.3329, 0.655, 0.6419], ["Al", 0.0248, 0.3819, 0.9346], ["O", 0.8423, 0.6497, 0.6431], ["Al", 0.4944, 0.1036, 0.8825], ["O", 0.1066, 0.0712, 0.8116], ["O", 0.826, 0.1781, 0.9641], ["Al", 0.1905, 0.8474, 0.8465], ["Al", 0.8816, 0.5444, 0.9402], ["O", 0.3188, 0.1201, 0.7684], ["Al", 0.2914, 0.2056, 0.892], ["N", 0.2706, 0.9851, 0.7049], ["Al", 0.6603, 0.9949, 0.6629], ["Al", 0.9821, 0.5298, 0.8853], ["Al", 0.1337, 0.3564, 0.8518], ["Al", 0.1667, 0.5238, 0.6702], ["O", 0.5028, 0.1442, 0.9187], ["O", 0.1751, 0.5139, 0.7511], ["N", 0.1428, 0.171, 0.6939], ["Al", 0.8891, 0.9997, 0.7544], ["O", 0.644, 0.1183, 0.8618], ["O", 0.5064, 0.0639, 0.8025], ["O", 0.9743, 0.356, 0.8626], ["O", 0.4276, 0.7936, 0.9059], ["O", 0.6975, 0.3511, 0.6425], ["Ta", 0.9806, 0.1694, 0.6713], ["Al", 0.0388, 0.8657, 0.9037], ["Al", 0.5043, 0.848, 0.9423], ["O", 0.0693, 0.9007, 0.8621], ["O", 0.9786, 0.6788, 0.9098], ["Al", 0.2486, 0.2184, 0.7896], ["O", 0.3673, 0.6947, 0.9629], ["N", 0.6672, 0.3602, 0.8114], ["Al", 0.4823, 0.6421, 0.6613], ["O", 0.3589, 0.8666, 0.7565], ["O", 0.98, 0.0177, 0.9641], ["O", 0.3357, 0.1936, 0.6425], ["O", 0.7944, 0.1797, 0.8121], ["O", 0.684, 0.0292, 0.9207], ["Al", 0.9232, 0.1105, 0.8062], ["O", 0.5973, 0.5841, 0.8403], ["Al", 0.6544, 0.1626, 0.9437], ["O", 0.5269, 0.8293, 0.8321], ["O", 0.806, 0.0443, 0.6896], ["O", 0.516, 0.5216, 0.75], ["Al", 0.3345, 0.3545, 0.949]]}, "structure_after_r2scan": {"lattice_angstrom": [[9.228, 5.328, 0.0], [-9.228, 5.328, 0.0], [0.0, 0.0, 45.214]], "sites_fractional": [["Si", 0.9998, 0.497, 0.6063], ["Si", 0.1657, 0.8308, 0.6063], ["Si", 0.9953, 0.9994, 0.6067], ["Si", 0.1623, 0.3262, 0.6053], ["Si", 0.3305, 0.6608, 0.6052], ["Si", 0.331, 0.1657, 0.606], ["Si", 0.4956, 0.4908, 0.6054], ["Si", 0.6587, 0.8257, 0.6063], ["Si", 0.4958, 0.9951, 0.6061], ["Si", 0.6693, 0.3317, 0.6069], ["Si", 0.8337, 0.6601, 0.6082], ["Si", 0.8243, 0.1581, 0.6051], ["C", 0.1655, 0.6636, 0.5924], ["C", 0.3314, 0.9985, 0.5929], ["C", 0.164, 0.1626, 0.5918], ["C", 0.3298, 0.4943, 0.5918], ["C", 0.4954, 0.8287, 0.5918], ["C", 0.5002, 0.3289, 0.5924], ["C", 0.6647, 0.6614, 0.5939], ["C", 0.8264, 0.9926, 0.592], ["C", 0.6613, 0.162, 0.5922], ["C", 0.8346, 0.4973, 0.5918], ["C", 0.998, 0.8316, 0.594], ["C", 0.9954, 0.3275, 0.5929], ["Si", 0.1662, 0.6661, 0.5505], ["Si", 0.3332, 0.0001, 0.5507], ["Si", 0.1662, 0.1659, 0.5503], ["Si", 0.3326, 0.4989, 0.5502], ["Si", 0.4992, 0.8327, 0.5503], ["Si", 0.5004, 0.3326, 0.5506], ["Si", 0.6668, 0.6659, 0.5511], ["Si", 0.8317, 0.9981, 0.5504], ["Si", 0.6654, 0.1659, 0.5505], ["Si", 0.8338, 0.4996, 0.5506], ["Si", 0.9995, 0.833, 0.5513], ["Si", 0.9988, 0.3322, 0.5506], ["C", 0.1667, 0.5, 0.5366], ["C", 0.3333, 0.8333, 0.5366], ["C", 0.1667, 1.0, 0.5366], ["C", 0.3333, 0.3333, 0.5366], ["C", 0.5, 0.6667, 0.5366], ["C", 0.5, 0.1667, 0.5366], ["C", 0.6667, 0.5, 0.5366], ["C", 0.8333, 0.8333, 0.5366], ["C", 0.6667, 1.0, 0.5366], ["C", 0.8333, 0.3333, 0.5366], ["C", 0.0, 0.6667, 0.5366], ["C", 0.0, 0.1667, 0.5366], ["Si", 0.1667, 0.5, 0.4947], ["Si", 0.3333, 0.8333, 0.4947], ["Si", 0.1667, 1.0, 0.4947], ["Si", 0.3333, 0.3333, 0.4947], ["Si", 0.5, 0.6667, 0.4947], ["Si", 0.5, 0.1667, 0.4947], ["Si", 0.6667, 0.5, 0.4947], ["Si", 0.8333, 0.8333, 0.4947], ["Si", 0.6667, 1.0, 0.4947], ["Si", 0.8333, 0.3333, 0.4947], ["Si", 0.0, 0.6667, 0.4947], ["Si", 0.0, 0.1667, 0.4947], ["C", 0.1667, 0.6667, 0.4808], ["C", 0.3333, 0.0, 0.4808], ["C", 0.1667, 0.1667, 0.4808], ["C", 0.3333, 0.5, 0.4808], ["C", 0.5, 0.8333, 0.4808], ["C", 0.5, 0.3333, 0.4808], ["C", 0.6667, 0.6667, 0.4808], ["C", 0.8333, 0.0, 0.4808], ["C", 0.6667, 0.1667, 0.4808], ["C", 0.8333, 0.5, 0.4808], ["C", 0.0, 0.8333, 0.4808], ["C", 0.0, 0.3333, 0.4808], ["Si", 0.1667, 0.6667, 0.439], ["Si", 0.3333, 0.0, 0.439], ["Si", 0.1667, 0.1667, 0.439], ["Si", 0.3333, 0.5, 0.439], ["Si", 0.5, 0.8333, 0.439], ["Si", 0.5, 0.3333, 0.439], ["Si", 0.6667, 0.6667, 0.439], ["Si", 0.8333, 0.0, 0.439], ["Si", 0.6667, 0.1667, 0.439], ["Si", 0.8333, 0.5, 0.439], ["Si", 0.0, 0.8333, 0.439], ["Si", 0.0, 0.3333, 0.439], ["C", 1.0, 0.5, 0.4252], ["C", 0.1667, 0.8333, 0.4252], ["C", 0.0, 0.0, 0.4252], ["C", 0.1667, 0.3333, 0.4252], ["C", 0.3333, 0.6667, 0.4252], ["C", 0.3333, 0.1667, 0.4252], ["C", 0.5, 0.5, 0.4252], ["C", 0.6667, 0.8333, 0.4252], ["C", 0.5, 1.0, 0.4252], ["C", 0.6667, 0.3333, 0.4252], ["C", 0.8333, 0.6667, 0.4252], ["C", 0.8333, 0.1667, 0.4252], ["Si", 1.0, 0.5, 0.3833], ["Si", 0.1667, 0.8333, 0.3833], ["Si", 0.0, 0.0, 0.3833], ["Si", 0.1667, 0.3333, 0.3833], ["Si", 0.3333, 0.6667, 0.3833], ["Si", 0.3333, 0.1667, 0.3833], ["Si", 0.5, 0.5, 0.3833], ["Si", 0.6667, 0.8333, 0.3833], ["Si", 0.5, 1.0, 0.3833], ["Si", 0.6667, 0.3333, 0.3833], ["Si", 0.8333, 0.6667, 0.3833], ["Si", 0.8333, 0.1667, 0.3833], ["C", 0.1667, 0.6667, 0.3694], ["C", 0.3333, 0.0, 0.3694], ["C", 0.1667, 0.1667, 0.3694], ["C", 0.3333, 0.5, 0.3694], ["C", 0.5, 0.8333, 0.3694], ["C", 0.5, 0.3333, 0.3694], ["C", 0.6667, 0.6667, 0.3694], ["C", 0.8333, 0.0, 0.3694], ["C", 0.6667, 0.1667, 0.3694], ["C", 0.8333, 0.5, 0.3694], ["C", 0.0, 0.8333, 0.3694], ["C", 0.0, 0.3333, 0.3694], ["H", 0.1667, 0.6667, 0.3457], ["H", 0.3333, 0.0, 0.3457], ["H", 0.1667, 0.1667, 0.3457], ["H", 0.3333, 0.5, 0.3457], ["H", 0.5, 0.8333, 0.3457], ["H", 0.5, 0.3333, 0.3457], ["H", 0.6667, 0.6667, 0.3457], ["H", 0.8333, 0.0, 0.3457], ["H", 0.6667, 0.1667, 0.3457], ["H", 0.8333, 0.5, 0.3457], ["H", 0.0, 0.8333, 0.3457], ["H", 0.0, 0.3333, 0.3457], ["Si", 0.0039, 0.5023, 0.0006], ["Si", 0.172, 0.8421, 0.9979], ["Si", 0.9981, 0.0028, 0.0005], ["Si", 0.1676, 0.3385, 0.0005], ["Si", 0.3411, 0.6751, 0.9981], ["Si", 0.3354, 0.1708, 0.0013], ["Si", 0.5002, 0.502, 0.9993], ["Si", 0.669, 0.8385, 0.9999], ["Si", 0.5021, 0.006, 0.0011], ["Si", 0.6719, 0.3371, 0.9995], ["Si", 0.8363, 0.6655, 0.9981], ["Si", 0.8339, 0.1711, 0.0006], ["C", 0.1706, 0.6722, 0.0119], ["C", 0.3346, 0.0045, 0.0146], ["C", 0.1674, 0.1704, 0.0136], ["C", 0.3347, 0.5048, 0.0134], ["C", 0.5034, 0.838, 0.0143], ["C", 0.5041, 0.3369, 0.0136], ["C", 0.6696, 0.6696, 0.0119], ["C", 0.8337, 0.0041, 0.0143], ["C", 0.6695, 0.1713, 0.0145], ["C", 0.8369, 0.5022, 0.0141], ["C", 0.0013, 0.8357, 0.0123], ["C", 0.0018, 0.3357, 0.0141], ["Si", 0.1676, 0.668, 0.0547], ["Si", 0.3332, 0.0005, 0.0558], ["Si", 0.1667, 0.1672, 0.0557], ["Si", 0.3335, 0.5013, 0.0553], ["Si", 0.5005, 0.8337, 0.0556], ["Si", 0.5011, 0.3338, 0.0555], ["Si", 0.6671, 0.6671, 0.0548], ["Si", 0.8327, 0.0005, 0.0558], ["Si", 0.6672, 0.1675, 0.0559], ["Si", 0.8337, 0.5002, 0.0556], ["Si", 0.0002, 0.8332, 0.0548], ["Si", 0.0003, 0.3336, 0.0559], ["C", 0.1667, 0.5, 0.0695], ["C", 0.3333, 0.8333, 0.0695], ["C", 0.1667, 1.0, 0.0695], ["C", 0.3333, 0.3333, 0.0695], ["C", 0.5, 0.6667, 0.0695], ["C", 0.5, 0.1667, 0.0695], ["C", 0.6667, 0.5, 0.0695], ["C", 0.8333, 0.8333, 0.0695], ["C", 0.6667, 1.0, 0.0695], ["C", 0.8333, 0.3333, 0.0695], ["C", 0.0, 0.6667, 0.0695], ["C", 0.0, 0.1667, 0.0695], ["Si", 0.1667, 0.5, 0.1114], ["Si", 0.3333, 0.8333, 0.1114], ["Si", 0.1667, 1.0, 0.1114], ["Si", 0.3333, 0.3333, 0.1114], ["Si", 0.5, 0.6667, 0.1114], ["Si", 0.5, 0.1667, 0.1114], ["Si", 0.6667, 0.5, 0.1114], ["Si", 0.8333, 0.8333, 0.1114], ["Si", 0.6667, 1.0, 0.1114], ["Si", 0.8333, 0.3333, 0.1114], ["Si", 0.0, 0.6667, 0.1114], ["Si", 0.0, 0.1667, 0.1114], ["C", 0.1667, 0.6667, 0.1253], ["C", 0.3333, 0.0, 0.1253], ["C", 0.1667, 0.1667, 0.1253], ["C", 0.3333, 0.5, 0.1253], ["C", 0.5, 0.8333, 0.1253], ["C", 0.5, 0.3333, 0.1253], ["C", 0.6667, 0.6667, 0.1253], ["C", 0.8333, 0.0, 0.1253], ["C", 0.6667, 0.1667, 0.1253], ["C", 0.8333, 0.5, 0.1253], ["C", 0.0, 0.8333, 0.1253], ["C", 0.0, 0.3333, 0.1253], ["Si", 0.1667, 0.6667, 0.1671], ["Si", 0.3333, 0.0, 0.1671], ["Si", 0.1667, 0.1667, 0.1671], ["Si", 0.3333, 0.5, 0.1671], ["Si", 0.5, 0.8333, 0.1671], ["Si", 0.5, 0.3333, 0.1671], ["Si", 0.6667, 0.6667, 0.1671], ["Si", 0.8333, 0.0, 0.1671], ["Si", 0.6667, 0.1667, 0.1671], ["Si", 0.8333, 0.5, 0.1671], ["Si", 0.0, 0.8333, 0.1671], ["Si", 0.0, 0.3333, 0.1671], ["C", 1.0, 0.5, 0.1809], ["C", 0.1667, 0.8333, 0.1809], ["C", 0.0, 0.0, 0.1809], ["C", 0.1667, 0.3333, 0.1809], ["C", 0.3333, 0.6667, 0.1809], ["C", 0.3333, 0.1667, 0.1809], ["C", 0.5, 0.5, 0.1809], ["C", 0.6667, 0.8333, 0.1809], ["C", 0.5, 1.0, 0.1809], ["C", 0.6667, 0.3333, 0.1809], ["C", 0.8333, 0.6667, 0.1809], ["C", 0.8333, 0.1667, 0.1809], ["Si", 1.0, 0.5, 0.2227], ["Si", 0.1667, 0.8333, 0.2227], ["Si", 0.0, 0.0, 0.2227], ["Si", 0.1667, 0.3333, 0.2227], ["Si", 0.3333, 0.6667, 0.2227], ["Si", 0.3333, 0.1667, 0.2227], ["Si", 0.5, 0.5, 0.2227], ["Si", 0.6667, 0.8333, 0.2227], ["Si", 0.5, 1.0, 0.2227], ["Si", 0.6667, 0.3333, 0.2227], ["Si", 0.8333, 0.6667, 0.2227], ["Si", 0.8333, 0.1667, 0.2227], ["C", 0.1667, 0.6667, 0.2367], ["C", 0.3333, 0.0, 0.2367], ["C", 0.1667, 0.1667, 0.2367], ["C", 0.3333, 0.5, 0.2367], ["C", 0.5, 0.8333, 0.2367], ["C", 0.5, 0.3333, 0.2367], ["C", 0.6667, 0.6667, 0.2367], ["C", 0.8333, 0.0, 0.2367], ["C", 0.6667, 0.1667, 0.2367], ["C", 0.8333, 0.5, 0.2367], ["C", 0.0, 0.8333, 0.2367], ["C", 0.0, 0.3333, 0.2367], ["H", 0.1667, 0.6667, 0.2604], ["H", 0.3333, 0.0, 0.2604], ["H", 0.1667, 0.1667, 0.2604], ["H", 0.3333, 0.5, 0.2604], ["H", 0.5, 0.8333, 0.2604], ["H", 0.5, 0.3333, 0.2604], ["H", 0.6667, 0.6667, 0.2604], ["H", 0.8333, 0.0, 0.2604], ["H", 0.6667, 0.1667, 0.2604], ["H", 0.8333, 0.5, 0.2604], ["H", 0.0, 0.8333, 0.2604], ["H", 0.0, 0.3333, 0.2604], ["Al", 0.669, 0.178, 0.7868], ["Ta", 0.0241, 0.3426, 0.7775], ["O", 0.4175, 0.6699, 0.7355], ["N", 0.6862, 0.8528, 0.741], ["O", 0.476, 0.4798, 0.6418], ["O", 0.1184, 0.4873, 0.9106], ["O", 0.4791, 0.4819, 0.964], ["O", 0.1973, 0.2928, 0.7648], ["O", 0.1664, 0.3403, 0.9629], ["O", 0.3607, 0.9308, 0.8558], ["O", 0.3309, 0.1766, 0.9639], ["Al", 0.3418, 0.0284, 0.9445], ["O", 0.8978, 0.6568, 0.7986], ["Ta", 0.525, 0.3427, 0.835], ["O", 0.9105, 0.1279, 0.7686], ["O", 0.671, 0.8584, 0.963], ["Ta", 0.8715, 0.4841, 0.8135], ["O", 0.8031, 0.1337, 0.6414], ["O", 0.6267, 0.8148, 0.6433], ["O", 0.2189, 0.0007, 0.9099], ["O", 0.3664, 0.2911, 0.8122], ["O", 0.8412, 0.6423, 0.9626], ["Al", 0.3214, 0.9463, 0.7818], ["O", 0.3934, 0.2537, 0.7056], ["O", 0.9011, 0.8908, 0.9094], ["Al", 0.0, 0.849, 0.7898], ["O", 0.0315, 0.9471, 0.7499], ["Al", 0.2134, 0.6731, 0.9043], ["Ta", 0.2231, 0.0814, 0.723], ["O", 0.8426, 0.3667, 0.9172], ["Ta", 0.8625, 0.5196, 0.7384], ["Ta", 0.3055, 0.8522, 0.6747], ["Al", 0.0367, 0.0059, 0.8499], ["O", 0.008, 0.5006, 0.6433], ["O", 0.0473, 0.4775, 0.809], ["Al", 0.3269, 0.4851, 0.7563], ["O", 0.2759, 0.4771, 0.8524], ["O", 0.4405, 0.214, 0.8661], ["Al", 0.5186, 0.9644, 0.8342], ["Ta", 0.8532, 0.0046, 0.934], ["N", 0.841, 0.4723, 0.7003], ["N", 0.5028, 0.0174, 0.9635], ["O", 0.7714, 0.636, 0.7422], ["O", 0.052, 0.2442, 0.8145], ["O", 0.147, 0.6578, 0.8674], ["O", 0.1725, 0.8409, 0.806], ["Al", 0.2129, 0.6677, 0.7341], ["O", 0.0518, 0.6646, 0.7443], ["O", 0.9871, 0.0235, 0.6419], ["O", 0.6046, 0.6515, 0.6891], ["O", 0.1566, 0.1736, 0.8655], ["Ta", 0.4372, 0.5976, 0.8304], ["O", 0.1555, 0.3211, 0.6422], ["Al", 0.8037, 0.1339, 0.8553], ["O", 0.1849, 0.8318, 0.6423], ["Ta", 0.3134, 0.2975, 0.673], ["Ta", 0.6094, 0.6467, 0.7292], ["O", 0.4964, 0.9817, 0.643], ["O", 0.3785, 0.5617, 0.7926], ["O", 0.8643, 0.4936, 0.8545], ["Ta", 0.5342, 0.8952, 0.7351], ["O", 0.3195, 0.4791, 0.6834], ["O", 0.8444, 0.8822, 0.7917], ["O", 0.5122, 0.9099, 0.693], ["Al", 0.839, 0.4899, 0.6605], ["O", 0.1942, 0.8715, 0.9623], ["O", 0.878, 0.0183, 0.8475], ["O", 0.0189, 0.3352, 0.686], ["O", 0.3313, 0.323, 0.9113], ["N", 0.2144, 0.6699, 0.6929], ["N", 0.8468, 0.3557, 0.7695], ["O", 0.6149, 0.0751, 0.7527], ["O", 0.6934, 0.3387, 0.9627], ["O", 0.9752, 0.1852, 0.9185], ["O", 0.998, 0.484, 0.9638], ["O", 0.3318, 0.6486, 0.6424], ["Al", 0.0148, 0.3486, 0.9389], ["O", 0.841, 0.6413, 0.6435], ["Al", 0.4671, 0.003, 0.8892], ["O", 0.0905, 0.0266, 0.8111], ["O", 0.8356, 0.1822, 0.9633], ["Al", 0.1786, 0.8104, 0.846], ["Al", 0.8674, 0.5141, 0.943], ["O", 0.2964, 0.0887, 0.7663], ["Al", 0.2922, 0.1774, 0.8906], ["N", 0.2581, 0.9529, 0.7034], ["Al", 0.652, 0.9804, 0.6626], ["Al", 0.9639, 0.4697, 0.885], ["Al", 0.1148, 0.3095, 0.8521], ["Al", 0.1583, 0.4999, 0.6695], ["O", 0.4986, 0.13, 0.9168], ["O", 0.1596, 0.4922, 0.7509], ["N", 0.1312, 0.1487, 0.6935], ["Al", 0.8689, 0.9541, 0.7548], ["O", 0.624, 0.0615, 0.8659], ["O", 0.4839, 0.0314, 0.8018], ["O", 0.9533, 0.3045, 0.8649], ["O", 0.3852, 0.8292, 0.9105], ["O", 0.6913, 0.3425, 0.6423], ["Ta", 0.9692, 0.1526, 0.6716], ["Al", 0.0348, 0.8396, 0.9047], ["Al", 0.5098, 0.8625, 0.9452], ["O", 0.057, 0.8622, 0.8631], ["O", 0.999, 0.6573, 0.9127], ["Al", 0.2222, 0.1787, 0.7894], ["O", 0.3682, 0.6994, 0.9624], ["N", 0.6617, 0.3227, 0.8114], ["Al", 0.478, 0.6266, 0.6615], ["O", 0.3394, 0.8352, 0.7548], ["O", 0.9779, 0.0077, 0.9647], ["O", 0.3292, 0.181, 0.6423], ["O", 0.7473, 0.1061, 0.8152], ["O", 0.6718, 0.0062, 0.9216], ["Al", 0.8874, 0.0555, 0.8073], ["O", 0.5785, 0.5424, 0.8398], ["Al", 0.6623, 0.1743, 0.941], ["O", 0.5056, 0.7935, 0.8345], ["O", 0.7951, 0.0286, 0.6899], ["O", 0.4755, 0.4697, 0.7458], ["Al", 0.3292, 0.3387, 0.948]]}, "definitions": "The barrier for holes is the channel's valence edge less the insulator's, and that for electrons is the insulator's conduction edge less the channel's. By our own rule, the glass's valence edge passes over one filled level for every 20 anions, which in oxides usually puts it 0.2 to 0.7 eV under the highest, and with nitrogen can put it further. Its conduction edge passes over up to as many empty levels that are spread over fewer than ten atoms.", "run_times": ["r²SCAN and HSE06 on the channel's crystal (8 atoms): 8 s on 16 vCPUs (Intel Xeon).", "melt, quench and vibrations of the glass with PET-MAD, 6 runs (117 atoms): 2,170 to 2,951 s each on 4 vCPUs (AMD EPYC).", "r²SCAN relaxation of the glass in the DFT code, 6 runs (117 atoms): 241 to 539 s each on 16 vCPUs (AMD EPYC, Intel Xeon).", "levels of the glass in the DFT code, once with HSE06 and twice with dielectric-dependent PBE0, 6 runs (117 atoms): 189 to 455 s each on 16 vCPUs (AMD EPYC).", "melt and quench of the insulator on the channel with PET-MAD, 10 runs (288 atoms): 1,236 to 1,869 s each on 16 vCPUs (AMD EPYC).", "r²SCAN relaxation of the stack in the DFT code, 10 runs (384 atoms): 249 to 500 s each on 16 vCPUs (AMD EPYC, Intel Xeon)."]}